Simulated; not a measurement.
{"formula": "Zn3FeCr8S16", "space_group": "R3m", "property": "spontaneous polarisation and its reversal", "method": {"name": "r²SCAN, with a search for a non-polar structure from which the Berry phase could be followed, at 0 K", "program": "The DFT code, with our own scripts for that search", "known_error": "The error of these figures isn't known, since our tests against measurement counted no such run."}, "notes": ["References were sought only in the crystal's primitive cell. An antipolar order that needs a larger cell wasn't tried, and could lie far lower, even below the crystal.", "The search can miss a real ferroelectric, as in our tests it did NaNO₂, which reverses by turning its groups.", "The remaining notes are on the crystal's structure and ground state.", "r²SCAN's large moments can open a gap in a chalcogenide or pnictide of Fe, Co or Ni that is really a metal, as FeSe is, though a real gap may also be over twice as wide.", "r²SCAN can choose the wrong magnetic order, or give one to a crystal that really has none."], "caution": "Some of these results are doubtful; see the notes after them.", "structure": {"cell": {"a": 7.061, "c": 34.628}, "sites": [["Zn", "3a", 0, 0, 0], ["Zn", "3a", 0, 0, 0.1253], ["Zn", "3a", 0, 0, 0.5002], ["Fe", "3a", 0, 0, 0.6249], ["Cr", "3a", 0, 0, 0.3125], ["Cr", "3a", 0, 0, 0.8125], ["Cr", "9b", 0.167, 0.833, 0.3959], ["Cr", "9b", 0.167, 0.833, 0.8961], ["S", "3a", 0, 0, 0.1924], ["S", "3a", 0, 0, 0.4331], ["S", "3a", 0, 0, 0.6915], ["S", "3a", 0, 0, 0.9328], ["S", "9b", 0.1544, 0.8456, 0.7693], ["S", "9b", 0.1547, 0.8453, 0.2695], ["S", "9b", 0.1791, 0.8209, 0.0224], ["S", "9b", 0.1796, 0.8204, 0.5226]], "relaxed_in": "r²SCAN", "starting_structure": "a calculated one from the Materials Project"}, "values": {"spontaneous_polarisation_μC_per_cm2": null, "switching_barrier_upper_bound_meV_per_atom": null, "polar_well_depth_upper_bound_meV_per_atom": null, "ideal_switching_field_upper_bound_MV_per_cm": null}, "ground_state": {"method": "r²SCAN", "program": "dft", "energy_above_hull_meV_per_atom": 0, "magnetic_order": "ferrimagnetic"}, "notes_on_the_results": {"notes": ["This run failed a check, so its figures are only in these notes, as calculated, and aren't given as values. The non-polar structure that was found is so distant that, without a firm path to it, it says little of the polar well.", "No polarisation or barrier is given. The reference is a non-polar structure halfway to the reversed crystal, but it came out with no gap, or one under 0.15 eV, which in a magnet may be a failing of the calculation. Each atom is taken straight to a nearby place of its kind in the reversed copy, so routes on which a group turns far, and most on which layers slide, aren't tried.", "Relaxed with its symmetry held, the reference has space group P-1, and came out 328 meV per atom above the crystal.", "With its own axes and origin, it has a = 6.865 Å, b = 6.955 Å, c = 10.512 Å, alpha = 83.1°, beta = 85.19° and gamma = 85.01°, with Zn at 1a (0, 0, 0), Zn at 2i (0.3065, 0.1902, 0.7499), Fe at 1h (0.5, 0.5, 0.5), Cr at 1c (0, 0.5, 0), Cr at 1d (0.5, 0, 0), Cr at 1f (0.5, 0, 0.5), Cr at 1g (0, 0.5, 0.5), Cr at 2i (0.1067, 0.104, 0.3543), Cr at 2i (0.389, 0.3951, 0.142), S at 2i (0.0104, 0.0738, 0.7836), S at 2i (0.0648, 0.4239, 0.2402), S at 2i (0.1832, 0.8207, 0.5064), S at 2i (0.2393, 0.24, 0.9832), S at 2i (0.2786, 0.2788, 0.5094), S at 2i (0.3127, 0.6836, 0.9966), S at 2i (0.4389, 0.0667, 0.2561) and S at 2i (0.4591, 0.47, 0.7106).", "The reference lies so high that it says little of how firmly the crystal is polar, and no depth is given for the polar well.", "The search found only far references, which take a large shear, or a shift of over 1.2 Å for some atom or 0.56 Å as a root mean square. A real crystal may well not switch by so long a route.", "The remaining notes are on the crystal's structure and ground state.", "In its magnetic order, a distortion strains the crystal by up to 0.3% and shifts atoms by up to 0.02 Å, which is averaged out in the structure that is given."]}, "run_times": {"this_property": ["r²SCAN relaxation, 2 runs (28 atoms, spin-polarised): 92 s (90 k-points, 5 steps) and 11 min (32 k-points, 24 steps) on 16 vCPUs (AMD EPYC).", "r²SCAN single point (28 atoms, 196 k-points, spin-polarised): 5.1 min on 16 vCPUs (Intel Xeon).", "Together these used 4.6 vCPU-hours."]}}